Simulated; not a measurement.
{"series": "A surface atom takes a neighbour's end group (the surface: Si₀.₅Ge₀.₅(100)-(2×1), with one X on each dimer atom; the site: atom 49, (*Si)SiX₃; the atom's end groups: X₃; the atom's bonds to the solid: 1; the earlier steps: 2 × X₂; the group that moves: X)", "what_changes": "the halogen X", "about": "These values are gathered from the members' own records, and the series may have further members that aren't given here. A pair of members is compared in the methods that have both. The methods disagree on it if two put it in opposite orders, each by more than any stated margin, and it's otherwise too close to tell if one is within that margin. Signs are counted likewise. A percentage is null where the mean size is within the margin. Agreement between methods doesn't show that they're right.", "quantities": [{"quantity": "the barrier from the lowest earlier minimum on the surface to the saddle, in eV", "methods_and_checks": ["Plane-wave PAW DFT on slabs in the DFT code, with no zero-point terms. A learned potential proposed the structures, r²SCAN+rVV10 converged them, and any other method is a single point on those. Against seven measured activation energies of eliminations from silanes, halodisilanes and germanes in the gas, r²SCAN+rVV10 with zero-point terms was off by 0.18 eV on average (8%), and missed our mark on the changes between like reactions (0.28 eV off, or about 100% of their mean size). On those molecules ωB97M-V (7%) and CCSD(T) (5%) met our marks. Taking SiF₂, SiCl₂, GeCl₂ or GeBr₂ out of a whole dimer on a perfect (100) terrace needed about twice the energy that their measured desorption temperatures imply (2.1 eV or 93% more, for an assumed prefactor of 10¹⁴ per second), which missed our mark, so a real face probably loses them by another route. RPBE has no dispersion term, so can put a state that dispersion binds, as it does a large adsorbed molecule, far too high. The methods' agreement is therefore also counted without it. A value “on a cluster” is a hybrid's on the slab, corrected to the named method on a cluster that is cut from it, and so isn't independent of that hybrid's."], "members": [{"member": "F", "note": "Its own record lists a doubt. Earlier steps left its group in a pit, and the value includes the relief of any strain there.", "r²SCAN+rVV10": 0.78, "HSE06-D3(BJ)": 0.76, "rev-vdW-DF2": 0.65, "RPBE": 0.57, "ωB97M-V on a cluster": 0.78}, {"member": "Cl", "note": "Its own record lists a doubt. Earlier steps left its group in a pit, and the value includes the relief of any strain there. Its layer is crowded, and the value includes that strain or its relief.", "r²SCAN+rVV10": 0.52, "HSE06-D3(BJ)": 0.53, "rev-vdW-DF2": 0.41, "RPBE": 0.12, "ωB97M-V on a cluster": 0.62}], "agreement": {"margin": 0.03, "all methods but RPBE and ωB97M-V on a cluster": {"on_each_member's_sign": {"agree": 2, "disagree": 0}, "on_each_pair's_order": {"agree": 1, "disagree": 0}}, "all methods": {"on_each_member's_sign": {"agree": 2, "disagree": 0}, "on_each_pair's_order": {"agree": 1, "disagree": 0}}, "HSE06-D3(BJ) against r²SCAN+rVV10": {"on_each_member's_sign": {"agree": 2, "disagree": 0}, "on_each_pair's_order": {"agree": 1, "disagree": 0}, "mean_difference": -0.005, "mean_absolute_difference_as_percent_of_the_mean_size": 2.3, "mean_absolute_difference_in_changes_between_members_as_percent_of_their_mean_size": 11.5}, "rev-vdW-DF2 against r²SCAN+rVV10": {"on_each_member's_sign": {"agree": 2, "disagree": 0}, "on_each_pair's_order": {"agree": 1, "disagree": 0}, "mean_difference": -0.12, "mean_absolute_difference_as_percent_of_the_mean_size": 18.5, "mean_absolute_difference_in_changes_between_members_as_percent_of_their_mean_size": 7.7}, "RPBE against r²SCAN+rVV10": {"on_each_member's_sign": {"agree": 2, "disagree": 0}, "on_each_pair's_order": {"agree": 1, "disagree": 0}, "mean_difference": -0.305, "mean_absolute_difference_as_percent_of_the_mean_size": 46.9, "mean_absolute_difference_in_changes_between_members_as_percent_of_their_mean_size": 73.1}, "ωB97M-V on a cluster against r²SCAN+rVV10": {"on_each_member's_sign": {"agree": 2, "disagree": 0}, "on_each_pair's_order": {"agree": 1, "disagree": 0}, "mean_difference": 0.05, "mean_absolute_difference_as_percent_of_the_mean_size": 7.7, "mean_absolute_difference_in_changes_between_members_as_percent_of_their_mean_size": 38.5}}}, {"quantity": "the largest rise on the whole way from the reactants to the products, any desorption included, in eV", "methods_and_checks": ["Plane-wave PAW DFT on slabs in the DFT code, with no zero-point terms. A learned potential proposed the structures, r²SCAN+rVV10 converged them, and any other method is a single point on those. Against seven measured activation energies of eliminations from silanes, halodisilanes and germanes in the gas, r²SCAN+rVV10 with zero-point terms was off by 0.18 eV on average (8%), and missed our mark on the changes between like reactions (0.28 eV off, or about 100% of their mean size). On those molecules ωB97M-V (7%) and CCSD(T) (5%) met our marks. Taking SiF₂, SiCl₂, GeCl₂ or GeBr₂ out of a whole dimer on a perfect (100) terrace needed about twice the energy that their measured desorption temperatures imply (2.1 eV or 93% more, for an assumed prefactor of 10¹⁴ per second), which missed our mark, so a real face probably loses them by another route. RPBE has no dispersion term, so can put a state that dispersion binds, as it does a large adsorbed molecule, far too high. The methods' agreement is therefore also counted without it. A value “on a cluster” is a hybrid's on the slab, corrected to the named method on a cluster that is cut from it, and so isn't independent of that hybrid's."], "members": [{"member": "F", "note": "Its own record lists a doubt. Earlier steps left its group in a pit, and the value includes the relief of any strain there.", "r²SCAN+rVV10": 0.78, "HSE06-D3(BJ)": 0.76, "rev-vdW-DF2": 0.65, "RPBE": 0.57, "ωB97M-V on a cluster": 0.78}, {"member": "Cl", "note": "Its own record lists a doubt. Earlier steps left its group in a pit, and the value includes the relief of any strain there. Its layer is crowded, and the value includes that strain or its relief.", "r²SCAN+rVV10": 0.52, "HSE06-D3(BJ)": 0.53, "rev-vdW-DF2": 0.41, "RPBE": 0.12, "ωB97M-V on a cluster": 0.62}], "agreement": {"margin": 0.03, "all methods but RPBE and ωB97M-V on a cluster": {"on_each_member's_sign": {"agree": 2, "disagree": 0}, "on_each_pair's_order": {"agree": 1, "disagree": 0}}, "all methods": {"on_each_member's_sign": {"agree": 2, "disagree": 0}, "on_each_pair's_order": {"agree": 1, "disagree": 0}}, "HSE06-D3(BJ) against r²SCAN+rVV10": {"on_each_member's_sign": {"agree": 2, "disagree": 0}, "on_each_pair's_order": {"agree": 1, "disagree": 0}, "mean_difference": -0.005, "mean_absolute_difference_as_percent_of_the_mean_size": 2.3, "mean_absolute_difference_in_changes_between_members_as_percent_of_their_mean_size": 11.5}, "rev-vdW-DF2 against r²SCAN+rVV10": {"on_each_member's_sign": {"agree": 2, "disagree": 0}, "on_each_pair's_order": {"agree": 1, "disagree": 0}, "mean_difference": -0.12, "mean_absolute_difference_as_percent_of_the_mean_size": 18.5, "mean_absolute_difference_in_changes_between_members_as_percent_of_their_mean_size": 7.7}, "RPBE against r²SCAN+rVV10": {"on_each_member's_sign": {"agree": 2, "disagree": 0}, "on_each_pair's_order": {"agree": 1, "disagree": 0}, "mean_difference": -0.305, "mean_absolute_difference_as_percent_of_the_mean_size": 46.9, "mean_absolute_difference_in_changes_between_members_as_percent_of_their_mean_size": 73.1}, "ωB97M-V on a cluster against r²SCAN+rVV10": {"on_each_member's_sign": {"agree": 2, "disagree": 0}, "on_each_pair's_order": {"agree": 1, "disagree": 0}, "mean_difference": 0.05, "mean_absolute_difference_as_percent_of_the_mean_size": 7.7, "mean_absolute_difference_in_changes_between_members_as_percent_of_their_mean_size": 38.5}}}, {"quantity": "the reaction energy, in eV", "methods_and_checks": ["Plane-wave PAW DFT on slabs in the DFT code, with no zero-point terms. A learned potential proposed the structures, r²SCAN+rVV10 converged them, and any other method is a single point on those. Against seven measured activation energies of eliminations from silanes, halodisilanes and germanes in the gas, r²SCAN+rVV10 with zero-point terms was off by 0.18 eV on average (8%), and missed our mark on the changes between like reactions (0.28 eV off, or about 100% of their mean size). On those molecules ωB97M-V (7%) and CCSD(T) (5%) met our marks. Taking SiF₂, SiCl₂, GeCl₂ or GeBr₂ out of a whole dimer on a perfect (100) terrace needed about twice the energy that their measured desorption temperatures imply (2.1 eV or 93% more, for an assumed prefactor of 10¹⁴ per second), which missed our mark, so a real face probably loses them by another route. RPBE has no dispersion term, so can put a state that dispersion binds, as it does a large adsorbed molecule, far too high. The methods' agreement is therefore also counted without it. A value “on a cluster” is a hybrid's on the slab, corrected to the named method on a cluster that is cut from it, and so isn't independent of that hybrid's."], "members": [{"member": "F", "note": "Its own record lists a doubt. Earlier steps left its group in a pit, and the value includes the relief of any strain there. It's to the lowest product found, which is at another bond or site than the path. The path's own is +0.19 eV in r²SCAN+rVV10. r²SCAN+rVV10 chose that product, and in RPBE the record's other one is lower.", "r²SCAN+rVV10": 0.12, "HSE06-D3(BJ)": 0.01, "rev-vdW-DF2": -0.24, "RPBE": -1.13, "ωB97M-V on a cluster": -0.01}, {"member": "Cl", "note": "Its own record lists a doubt. Earlier steps left its group in a pit, and the value includes the relief of any strain there. Its layer is crowded, and the value includes that strain or its relief. It's to the lowest product found, which is at another bond or site than the path. The path's own is -0.76 eV in r²SCAN+rVV10. The lowest product also has Si42–Cl84 formed, which its energy includes. In the lowest product Cl84 bridges Ge41 and Si42, which the equation doesn't show.", "r²SCAN+rVV10": -1.24, "HSE06-D3(BJ)": -0.97, "rev-vdW-DF2": -1.4, "RPBE": -3.41, "ωB97M-V on a cluster": -1.05}], "agreement": {"margin": 0.03, "all methods but RPBE and ωB97M-V on a cluster": {"on_each_member's_sign": {"agree": 1, "disagree": 1}, "on_each_pair's_order": {"agree": 1, "disagree": 0}}, "all methods": {"on_each_member's_sign": {"agree": 1, "disagree": 1}, "on_each_pair's_order": {"agree": 1, "disagree": 0}}, "HSE06-D3(BJ) against r²SCAN+rVV10": {"on_each_member's_sign": {"agree": 1, "disagree": 0, "too_close_to_tell": 1}, "on_each_pair's_order": {"agree": 1, "disagree": 0}, "mean_difference": 0.08, "mean_absolute_difference_as_percent_of_the_mean_size": 27.9, "mean_absolute_difference_in_changes_between_members_as_percent_of_their_mean_size": 27.9}, "rev-vdW-DF2 against r²SCAN+rVV10": {"on_each_member's_sign": {"agree": 1, "disagree": 1}, "on_each_pair's_order": {"agree": 1, "disagree": 0}, "mean_difference": -0.26, "mean_absolute_difference_as_percent_of_the_mean_size": 38.2, "mean_absolute_difference_in_changes_between_members_as_percent_of_their_mean_size": 14.7}, "RPBE against r²SCAN+rVV10": {"on_each_member's_sign": {"agree": 1, "disagree": 1}, "on_each_pair's_order": {"agree": 1, "disagree": 0}, "mean_difference": -1.71, "mean_absolute_difference_as_percent_of_the_mean_size": 251.5, "mean_absolute_difference_in_changes_between_members_as_percent_of_their_mean_size": 67.6}, "ωB97M-V on a cluster against r²SCAN+rVV10": {"on_each_member's_sign": {"agree": 1, "disagree": 0, "too_close_to_tell": 1}, "on_each_pair's_order": {"agree": 1, "disagree": 0}, "mean_difference": 0.03, "mean_absolute_difference_as_percent_of_the_mean_size": 23.5, "mean_absolute_difference_in_changes_between_members_as_percent_of_their_mean_size": 23.5}}}]}